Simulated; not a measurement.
{"formula": "Fe4Ir2AlSi", "space_group": "P-4m2", "property": "relaxed structure and formation energy", "method": {"name": "r²SCAN", "program": "dft", "known_error": "On magnetic metals in our tests, it missed measured formation enthalpies by 0.08 eV per atom and volumes by 2% on average. Its competing phases and elements may have used any of our builds. Put on one zero, their energies agreed within 0.13 meV per atom in nine of ten, but about one magnetic run in fifty ended in another state."}, "notes": ["A learned potential took the relaxation's first steps, and DFT finished it. No distortion of lower symmetry was looked for, except any that an order of spins or orbitals brings, so the crystal may be unstable against one.", "The values with spin–orbit coupling rest on a further run, with no atom moved and the spins started along c. All the others leave it out.", "The hull is built from a list of measured and predicted phases of these elements, in the same method. Most of those were relaxed by a learned potential and then loosely by DFT, which in a few left the potential's cell as it was.", "In our tests the cohesive energies of 22 transition metals missed by 0.4 eV per atom on average, and a compound carries its elements' errors in proportion.", "The states at the Fermi level are averaged over about 0.1 eV.", "A label such as Fe1 counts that element's sites, in the structure's order.", "Our list of phases has no other structure of this formula, so none was compared.", "r²SCAN puts the magnetic metals Cr, Fe and Co too low in energy beside many of their compounds, so one that has been made can seem unstable, most of all where that element is among its competing phases. In our tests, the formation energies of CoSb, Co₂P, Zr₂Co, HfCo₂, FeGe, FeSi and Cr₃Si lay about 0.1 to 0.2 eV per atom above measured ones, but those of Pt's alloys with Cr or Fe (CrPt₃, FePt, FePt₃ and Fe₃Pt) lay about as far below.", "r²SCAN can give a metal moments that are too large, or that the real one lacks, and can choose the wrong order."], "values": {"formation_energy_eV_per_atom": -0.408, "energy_above_hull_meV_per_atom": 54, "cohesive_energy_eV_per_atom": 5.55, "band_gap_eV": 0.0, "states_at_fermi_level_per_eV_per_atom": 0.52, "unenhanced_sommerfeld_coefficient_mJ_per_K2_per_mol_of_atoms": 1.21, "density_g_per_cm3": 11.01, "volume_Å3_per_atom": 12.5, "magnetic_order": "ferromagnetic", "kind_of_order_is_decided_in_this_method": true, "net_moment_μB_per_formula_unit": 10.6, "formation_energy_with_spin_orbit_eV_per_atom": -0.402, "band_gap_with_spin_orbit_eV": 0.0, "states_at_fermi_level_with_spin_orbit_per_eV_per_atom": 0.51, "dimensions_of_bonding": 3, "is_polar": false, "nearest_neighbours_Å": {"Fe–Fe": 2.51, "Fe–Ir": 2.51, "Ir–Si": 2.51, "Fe–Al": 2.55}, "neighbours": {"Fe1": "4 Fe at 2.55 Å, 4 Ir at 2.56 Å, 4 Al at 2.92 Å and 2 Si at 2.94 Å", "Fe2": "4 Ir at 2.51 Å, 4 Fe at 2.51 Å, 4 Si at 2.92 Å and 2 Al at 2.94 Å", "Fe3": "4 Fe (2 at 2.51 and 2 at 2.55 Å), 2 Si at 2.51 Å, 2 Al at 2.55 Å and 6 Ir (1 at 2.87, 4 at 2.92 and 1 at 3.01 Å)", "Ir": "10 Fe (4 at 2.51 to 2.56 and 6 at 2.87 to 3.01 Å), 2 Si at 2.51 Å and 2 Al at 2.56 Å", "Al": "10 Fe (4 at 2.55, 4 at 2.92 and 2 at 2.94 Å) and 4 Ir at 2.56 Å", "Si": "4 Ir at 2.51 Å and 10 Fe (4 at 2.51, 4 at 2.92 and 2 at 2.94 Å)"}, "lowest_mixture_of_other_formulas": [{"formula": "Fe2IrSi", "space_group": "P4/nmm", "share_of_atoms": 0.423, "formation_energy_eV_per_atom": -0.399, "structure_is_from": "our own calculations"}, {"formula": "IrAl", "space_group": "Pm-3m", "share_of_atoms": 0.25, "formation_energy_eV_per_atom": -1.037, "structure_is_from": "the Materials Project"}, {"formula": "Fe8Si", "space_group": "C2/m", "share_of_atoms": 0.173, "formation_energy_eV_per_atom": -0.115, "structure_is_from": "our own calculations"}, {"formula": "Fe7Ir", "space_group": "Im-3m", "share_of_atoms": 0.154, "formation_energy_eV_per_atom": -0.096, "structure_is_by_analogy": true}], "energy_above_that_mixture_meV_per_atom": 54}, "structure": {"cell": {"a": 4.125, "c": 5.875}, "sites": [["Fe", "1a", 0, 0, 0], ["Fe", "1c", 0.5, 0.5, 0.5], ["Fe", "2g", 0, 0.5, 0.2551], ["Ir", "2g", 0, 0.5, 0.7429], ["Al", "1b", 0.5, 0.5, 0], ["Si", "1d", 0, 0, 0.5]], "relaxed_in": "r²SCAN", "before_relaxation": {"source": "a calculated one from the Open Quantum Materials Database", "space_group": "P-4m2", "cell": {"a": 4.133, "c": 5.859}, "sites": [["Fe", "1a", 0, 0, 0], ["Fe", "1c", 0.5, 0.5, 0.5], ["Fe", "2g", 0, 0.5, 0.2548], ["Ir", "2g", 0, 0.5, 0.7436], ["Al", "1b", 0.5, 0.5, 0], ["Si", "1d", 0, 0, 0.5]]}}, "notes_on_the_results": {"notes": ["The formation energy is relative to ferromagnetic bcc Fe, fcc Ir, fcc Al and diamond Si."]}, "run_times": {"relaxation_and_ground_state": ["The learned potential PET-OMat, first guess at the structure, which DFT may not use (8 atoms): 8 s on 4 vCPUs (AMD EPYC).", "r²SCAN single point, 16 runs (8 atoms): from 9 s (490 k-points, light settings) to 40 s (490 k-points, spin-polarised, light settings) on 4 vCPUs (AMD EPYC), summing to 5.2 min.", "r²SCAN single point, 8 runs (16 atoms, spin-polarised): from 13 s (250 k-points, light settings) to 43 s (420 k-points) on 16 vCPUs (AMD EPYC), summing to 3.2 min.", "r²SCAN relaxation, 3 runs (spin-polarised): from 16 s (8 atoms, 392 k-points, 5 steps) to 42 s (16 atoms, 200 k-points, 6 steps) on 16 vCPUs (AMD EPYC), summing to 93 s.", "r²SCAN single point with band energies (8 atoms, 864 k-points, bands at 207 k-points, spin-polarised): 21 s on 16 vCPUs (AMD EPYC).", "r²SCAN single point with density of states (8 atoms, 245 k-points, 1,960-point k-mesh for the density of states, spin-polarised): 17 s on 16 vCPUs (AMD EPYC).", "r²SCAN+SOC single point with density of states (8 atoms, 245 k-points, 1,960-point k-mesh for the density of states): 34 s on 16 vCPUs (AMD EPYC).", "Together these used 1.9 vCPU-hours."]}}